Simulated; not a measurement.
{"formula": "Ti3Mo3Ga2", "space_group": "Pmm2", "property": "plasma frequency and Fermi velocity", "method": {"name": "r²SCAN", "program": "The DFT code and BoltzTraP2 26.3.1", "known_error": "In our tests on 28 metals, its plasma frequencies missed the measured ones by 13% in the median and were mostly too high, most of all in the magnets Fe and FeSn, at 1.7 and 2.6 times the measured."}, "notes": ["BoltzTraP2 interpolated the bands from 1000 irreducible k-points. The sums over the Fermi surface are at 300 K, without spin–orbit coupling. The plasma frequency is Drude's, unscreened. All electrons are taken to have one mean free path λ, which isn't calculated. Correlations that make electrons heavier are left out.", "These are the figures of the magnetic order that is given, and can change much with that order."], "caution": "The crystal's structure or ground state is in some doubt; see the notes after the results.", "values": {"plasma_frequency_eV": 2.61, "rms_fermi_velocity_1e5_m_per_s": 1.85, "resistivity_times_mean_free_path_1e-16_ohm_m2": 15.2, "lowest_plasma_frequency_eV": 2.27, "highest_plasma_frequency_eV": 2.78, "resistivity_times_mean_free_path_along_best_axis_1e-16_ohm_m2": 13.3, "resistivity_times_mean_free_path_along_worst_axis_1e-16_ohm_m2": 19.6}, "structure": {"cell": {"a": 5.037, "b": 5.001, "c": 4.921}, "sites": [["Ti", "1a", 0, 0, 0], ["Ti", "2f", 0.2529, 0.5, 0.2582], ["Mo", "1a", 0, 0, 0.5047], ["Mo", "2h", 0.5, 0.2613, 0.7431], ["Ga", "1b", 0, 0.5, 0.7551], ["Ga", "1c", 0.5, 0, 0.2482]], "relaxed_in": "r²SCAN", "starting_structure": "a calculated one from the Open Quantum Materials Database"}, "ground_state": {"method": "r²SCAN", "program": "dft", "energy_above_hull_meV_per_atom": 106, "magnetic_order": "antiferromagnetic", "kind_of_order_is_decided_in_this_method": false}, "notes_on_the_results": {"notes": ["The plasma frequency is 2.78 eV along a, 2.75 along c and 2.27 along b, with a root mean square of 2.61. On their own k-mesh, these sums have 1.18 states per eV and atom at the Fermi level.", "The resistivity times λ is 13.3 × 10⁻¹⁶ Ω m² along a, 13.9 along c and 19.6 along b, with a harmonic mean of 15.2.", "The remaining notes are on the crystal's structure and ground state.", "The magnetic order is undecided, since the lowest states are too close to rank with confidence. DFT often gives a metal weak moments that the real one lacks, so this one's may not be real."]}, "run_times": {"this_property": ["r²SCAN single point with band energies, 8 runs (16 atoms, 392 k-points, spin-polarised): from 37 s (bands at 64 k-points) to 4.5 min (bands at 320 k-points) on 16 vCPUs, summing to 19 min.", "BoltzTraP2, band interpolation and Boltzmann transport, 4 runs (16 atoms): from 7 s (26 bands, 64 irreducible k-points) to 13 s (26 bands, 1,000 irreducible k-points) on 4 vCPUs (AMD EPYC), summing to 35 s.", "Together these used 5.1 vCPU-hours."]}}